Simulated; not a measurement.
{"formula": "CdO", "space_group": "Fm-3m", "property": "thermal expansion", "method": {"name": "the quasi-harmonic approximation to first order (Grüneisen's relation), by finite displacements in r²SCAN", "program": "The DFT code for the forces and stresses, with our own scripts for the phonons and their sums", "known_error": "In our test of r²SCAN on 24 metals, mostly elements, the mean coefficient near 300 K was typically 10% from the measured one, and nine in ten were within 27%."}, "notes": ["The phonons are frozen waves at 6 special wavevectors, in supercells of up to 12 atoms, with the crystal pulled and pushed by up to 0.8%.", "The modes and the stiffness are kept as at 0 K, so above 300 K a real crystal's coefficient usually rises further than these do.", "The full quasi-harmonic approximation, which lets the crystal soften as it swells, is no surer than the first order. Here it takes each frequency as a straight line in the strain, which raised its value by 1 to 8% in our test on seven cubic crystals.", "In our test, a finer set of wavevectors typically moved the Grüneisen parameter of a group of modes by under 0.1, but by up to 0.4, and its mean frequency by up to 6%.", "Left out are defects, melting and other changes of phase, and any anharmonicity beyond the modes' shift with strain.", "Its gap is so narrow that its electrons were smeared as a metal's are.", "A mean coefficient is over the directions, and at one temperature unless a range is named. The bulk moduli are Reuss's bound. Those at 0 and 300 K are the static lattice's at those temperatures' volumes, so they have only the softening that comes from swelling. The modes are grouped by frequency, and their Grüneisen parameters are weighted by heat capacity. Those, the thermal pressures and any compliances are at the volume of 0 K with zero-point motion, and the mean coefficient is the thermal pressure over three times the modulus there.", "The remaining notes are on the crystal's structure and ground state.", "The gap of an oxide of Zn, Cd, In or tetravalent Sn in r²SCAN is often half the real one."], "caution": "The crystal's structure or ground state is in some doubt; see the notes after the results.", "structure": {"cell": {"a": 4.706}, "sites": [["Cd", "4a", 0, 0, 0], ["O", "4b", 0.5, 0.5, 0.5]], "relaxed_in": "r²SCAN", "starting_structure": "a measured one from the Crystallography Open Database"}, "values": {"mean_linear_expansion_at_300_K_1e-6_per_K": 12.3, "mean_linear_expansion_by_temperature_1e-6_per_K": {"100 K": 6.4, "200 K": 10.8, "300 K": 12.3, "400 K": 13.0, "500 K": 13.3, "700 K": 13.6, "1000 K": 13.8, "1300 K": 13.9}, "mean_linear_expansion_from_300_to_1000_K_1e-6_per_K": 13.4, "fully_quasi_harmonic_expansion_at_300_K_1e-6_per_K": 13.2, "mean_gruneisen_parameter_at_300_K": 1.9, "mean_frequency_by_half_of_the_modes_cm-1": {"lower": 122, "upper": 330}, "gruneisen_parameter_by_half_of_the_modes": {"lower": 1.5, "upper": 2.4}, "part_of_mean_expansion_by_half_of_the_modes_1e-6_per_K": {"lower": 5.2, "upper": 7.1}, "thermal_pressure_at_300_K_MPa_per_K": 5.3, "zero_point_swelling_percent_of_volume": 0.7, "volume_at_300_K_Å3_per_atom": 13.21, "density_at_300_K_g_per_cm3": 8.07, "static_bulk_modulus_GPa": 148, "bulk_modulus_at_0_K_GPa": 144, "bulk_modulus_at_300_K_GPa": 140, "heat_capacity_at_constant_pressure_at_300_K_J_per_K_mol_atoms": 22.7, "specific_heat_at_300_K_J_per_g_K": 0.353}, "measured": ["The measured bulk modulus is 150 GPa, by high-pressure x-ray diffraction (quoted by Liu et al., Journal of Applied Physics, 2006).", "The measured heat capacity is 21.85 J/(K·mol of atoms), at 300 K (quoted by Nath et al., arXiv:1603.06924, 2016).", "The measured mean linear thermal expansion is 14.33 × 10⁻⁶/K, a mean over that range, from 305 to 1,005 K, from the lattice parameters (quoted by Spencer et al., Applied Physics Reviews, 2022).", "Measured: bulk modulus 147 GPa (powder, high-pressure X-ray diffraction).", "Measured: bulk modulus 140 GPa.", "Measured: density 8150 kg/m³ (cubic, 298 K).", "Measured: density 8.15 g/cm³ (293 K, crystalline).", "Measured: density 8.15 g/cm³ (rock-salt).", "Measured: heat capacity 21.7 J/(K·mol of atoms) (298.15 K, evaluated compilation).", "Measured: heat capacity 43.4 J/(mol K), or 21.7 J/(K·mol of atoms) (rock-salt).", "Measured: heat capacity 43.43 J/(mol K).", "Measured: linear thermal expansion coefficient 14 10⁻⁶/K (NaCl type, 300 to 770 K, dilatometer).", "Measured: linear thermal expansion coefficient 14 10⁻⁶/K (300 K, handbook value).", "Measured: linear thermal expansion coefficient 13.2 10⁻⁶/K (NaCl type, mean coefficient on heating, labelled alpha-1000).", "Measured: volume 12.94 Å³/atom (diffraction).", "Measured: volume 12.95 Å³/atom (diffraction)."], "ground_state": {"method": "r²SCAN", "program": "dft", "energy_above_hull_meV_per_atom": 0, "magnetic_order": "none"}, "notes_on_the_results": {"notes": ["The wavevectors were chosen by the learned potentials PET-OMAD and PET-MAD, which give 12.5 and 12.1 × 10⁻⁶/K for the mean coefficient, on structures that the potentials relaxed and DFT didn't. In our tests such a set typically missed a denser one's mean coefficient by 1%, and one time in ten by 4%.", "No mode at these wavevectors has a negative Grüneisen parameter.", "In DFT the crystal passes our test of stability at the wavevectors that give these numbers, near the volume that zero-point motion gives it. It is stable throughout the zone in the learned potentials PET-OMAD, PET-MAD and PET-OMat, on structures that the potentials relaxed and DFT didn't.", "A separate calculation of its harmonic spectrum, by frozen waves, found no imaginary mode at its own wavevectors.", "The remaining notes are on the crystal's structure and ground state.", "Learned potentials relaxed some other structures of this formula and put them higher, and DFT didn't calculate them, so one may still be lower."]}, "run_times": {"this_property": ["The learned potential PET-OMAD, relaxation, and quasi-harmonic phonons in supercells (2-atom unit cell): 34 s on 4 vCPUs (AMD EPYC).", "The learned potential PET-MAD, relaxation, and quasi-harmonic phonons in supercells (2-atom unit cell): 43 s on 4 vCPUs (AMD EPYC).", "The learned potential PET-OMat, relaxation, and quasi-harmonic phonons in supercells (2-atom unit cell): 37 s on 4 vCPUs (AMD EPYC).", "r²SCAN single point, 8 runs: from 3 s (2 atoms, 20×20×20 k-mesh) to 17 s (4 atoms, 500 k-points) on 4 vCPUs (Intel Xeon), summing to 55 s.", "r²SCAN single point, 18 runs (12 atoms): from 9 s to 26 s (both of those: 192 k-points) on 16 vCPUs (Intel Xeon), summing to 4.8 min.", "Together these used 88 vCPU-minutes."]}}